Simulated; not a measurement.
{"formula": "TlTmSe2", "space_group": "R-3m", "property": "quasiparticle band gap", "method": {"name": "G₀W₀ from r²SCAN, without phonons or spin–orbit coupling, but for the values that name the coupling", "program": "our DFT code", "known_error": "In our tests on nine simple compounds of Tl, Pb or Bi, G₀W₀ from r²SCAN was 0.3 eV too wide on average with spin–orbit coupling."}, "notes": ["The 4f electrons of Tm are held in the core, so this is the gap between the other bands, and any 4f level inside it is missed. There is no harder PAW file with that core, so every run has the usual one for Tm.", "Spin–orbit coupling on Tl can narrow the gap by tenths of an eV or more where its p or d states form a band edge, above all a degenerate one.", "Our DFT code gives the quasiparticle levels, and our own scripts extrapolate them in plane waves and k-points and interpolate them onto a denser mesh of k-points.", "Coordinates of k are in the reciprocal axes of the conventional cell.", "The remaining notes are on the crystal's structure and ground state.", "Tm is calculated as trivalent, with its 4f electrons held in the core, so their moment and levels are left out. Its PAW file is pslibrary's, regenerated with an added f projector that was set by agreement with VASP.", "Tm's empty 4f level may really lie below the conduction band, and narrow the gap.", "The ground state's values with spin–orbit coupling are our DFT code's without it, plus the changes that VASP finds in r²SCAN, since our DFT code can't add it with our PAW files that hold 4f electrons in the core."], "caution": "Some of these results are doubtful; see the notes after them.", "values": {"band_gap_eV": 2.09, "gap_type": "indirect", "valence_top_at": "zone-boundary point k = (0, 0, 1.5)", "conduction_bottom_at": "zone-boundary point k = (0, 0.5, 1)", "least_direct_gap_eV": 3.16, "least_direct_gap_at": "zone-boundary point k = (0, 0, 1.5)", "numerical_error_eV": 0.08, "quasiparticle_weight_at_valence_top": 0.79, "quasiparticle_weight_at_conduction_bottom": 0.81, "gap_between_the_same_states_in_r²SCAN_eV": 1.38, "gap_between_the_same_states_with_bare_exchange_eV": 6.0, "band_gap_with_spin_orbit_eV": 1.95, "least_direct_gap_with_spin_orbit_eV": 3.0}, "structure": {"cell": {"a": 4.073, "c": 23.109}, "sites": [["Tl", "3a", 0, 0, 0], ["Tm", "3b", 0, 0, 0.5], ["Se", "6c", 0, 0, 0.2342]], "relaxed_in": "r²SCAN+rVV10", "starting_structure": "a calculated one from the Materials Project"}, "ground_state": {"method": "r²SCAN+rVV10", "program": "our DFT code", "energy_above_hull_meV_per_atom": 0, "band_gap_eV": 1.33, "band_gap_with_spin_orbit_eV": 1.19, "magnetic_order_without_4f_moments": "none"}, "notes_on_the_results": {"notes": ["G₀W₀ starts from r²SCAN without rVV10, whose gap on this structure is 1.38 eV.", "On 128 k-points, with the screening and the empty bands cut off at 100 eV, G₀W₀'s gap is an unconverged 1.79 eV. Extrapolating the mesh, from 64 and 128 points, changes that by +0.01 eV. Extrapolating the basis, by runs with harder PAW files and cutoffs of up to 400 eV on a coarser mesh, and by a remainder that is fitted to higher cutoffs in small cells, changes it by +0.29 eV. The numerical error is about ±0.08 eV, mostly from the basis.", "The gap with spin–orbit coupling is G₀W₀'s, less the 0.14 eV that the coupling takes from the gap in VASP's r²SCAN on this structure. That is only an estimate, and may be too wide, since VASP's band edges weren't searched for. The least direct gap with it is estimated in the same way. The coupling can't be added in our DFT code, since our PAW files with 4f electrons in the core are only scalar-relativistic.", "The remaining notes are on the crystal's structure and ground state.", "The ground state's band edges weren't searched for again with spin–orbit coupling, so its gap with that may be too wide."]}, "run_times": {"this_property": ["Our DFT code, G₀W₀@r²SCAN quasiparticle energies with their ground state, 6 runs (4 atoms): from 5 s (4 k-points, 279 bands, 100 eV screening cutoff) to 31 s (4 k-points, 2,043 bands, 400 eV screening cutoff) on 4 vCPUs (AMD EPYC), summing to 94 s.", "Our DFT code, r²SCAN+rVV10 single point with band energies (4 atoms, 100 k-points, bands at 16 k-points): 5 s on 4 vCPUs (AMD EPYC).", "Together these used 6.6 vCPU-minutes."]}}